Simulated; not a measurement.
{"what": "The passage of one Pd atom through monolayer 1H-WSe₂ with a vacancy of one W and three of its Se neighbours (cut from the upper face).", "series": ["Metals through monolayer 1H-WSe₂ with a vacancy of one W and three of its Se neighbours (cut from the upper face) (the metal changes)", "Pd through openings in monolayer 1H-WSe₂ (the opening changes)"], "method": "Plane-wave PAW DFT in our DFT code, with a smooth cutoff about 450 eV, Gaussian smearing of 0.01 eV, a dipole correction and a search for lower electronic states at each minimum and top. Structures, and every value that names no other method, are from r²SCAN+rVV10 on Γ alone, at its own lattice constant. The values of HSE06+rVV10, rev-vdW-DF2, RPBE are single points at those structures, and not their own minima or saddles. HSE06's rVV10 has our DFT code's own fitted damping. RPBE has no dispersion. Each value under energies includes the change that r²SCAN+rVV10 gave on a Γ-centred 3×3 k-mesh. The periodic cell is neutral, with one guest, and the sheet free-standing, with no substrate, metal film or field. Energies are static, with no zero-point or thermal terms, and with collinear spin and no spin–orbit coupling.", "search": "The learned potential PET-MAD-S 1.6 proposed the structures: it dropped the atom on up to ten spots of each face (or of one, where they're alike) and put it at 16 random places in the sheet, all within 2.5 Å of the defect's middle. The minima and tops given here were then relaxed in r²SCAN+rVV10, with every atom free and the cell fixed, the tops by a climbing elastic band. The atom was also dropped into the widest channel, and straight over the potential's best landing, in r²SCAN+rVV10 itself. The path is the lowest over all those hops, which may be joined through copies by symmetry. Hops that looked far lower than the highest weren't climbed. No search was made for a path on which one of the sheet's atoms goes on in the guest's place, so a lower route may exist. Bands were split at their relaxed dips, which then count as stops.", "lab_check": "The barriers are unchecked, as we found no measured one for a metal's passage through a known opening. Against related measurements, mostly on supported sheets or bulk crystals, r²SCAN+rVV10 missed two of our marks. Taking a top under the free atom's energy plus 0.3 eV as passable, it gave 4 of 5 reported outcomes (3 of them inferred with DFT's help), but not the only one that was blocked, Au at bilayer silica. For K on graphene it gave a binding 46% (0.46 eV) stronger, and a height just over 7% lower, than those on graphite, against marks of 25% and 7%. It met our marks on 6 bond lengths in graphene's holes (1.2% off on average; 4 are EXAFS fits of N-doped carbon powders) and on adatoms' sites and magnetism (5 of 6 right, but not Co's site).", "known_errors": "The search can miss a lower path or minimum. A second one, with other random starts and twice the effort, moved 5 of 58 random cases' barriers by over 0.1 eV: one down by 0.4 eV (53%), and four up by 8 to 14%. Another learned potential led DFT to a barrier over 0.1 eV lower in 2 of 27 (by 4 to 5%), and to such a deeper minimum in 1 of 28 (by 7% of its binding). Cells about twice as large moved 10 barriers by 0.05 eV on average (1.5% of their mean, but 45% of the smallest), and their binding energies by up to 7%, though the cases that depend most on the k-mesh weren't among them. In 4 cases VASP, on the same structures, differed by up to 0.02 eV in the barrier (at most 8%) and up to 0.13 eV in the binding energy (29% of that one).", "definitions": "A minimum counts if the guest has pulled none of the sheet's atoms from its place and lies within 3.3 Å of the defect's axis, or else only where no other was found. A landing is the lowest such one that an atom dropped from that side relaxed into, which can lie within the sheet, or at which the proposed paths stopped at over 2.2 Å from the middle on that side, if the way from there has the same top. A barrier is the path's top over that landing, so it leaves out the energy to get away again afterwards. The binding energy is the free atom's and the empty sheet's, less that of the deepest minimum that counts, which needn't lie on the path. A height is over the sheet's middle plane, as that lies about the atom. The solid metal is fcc Pd. Where the atom slides on from such a landing, over humps of under 0.1 eV, to a minimum that still lies over 0.2 Å on its side, that is the landing instead.", "empty_sheet": {"cell": "W26Se51", "unstrained_lattice_constant_A": 3.299, "faces_are_alike": false, "widest_straight_channel_radius_to_the_nuclei_A": 1.76, "cell_moment_muB": {"r²SCAN+rVV10": 0.0, "HSE06+rVV10": 0.0, "rev-vdW-DF2": 0.0, "RPBE": 0.0}, "highest_filled_and_lowest_empty_level_from_the_upper_vacuum_eV": {"r²SCAN+rVV10": [-5.17, -4.31], "HSE06+rVV10": [-5.39, -4.2]}, "about": "This is the lowest form that was found from starts near the plain cut. One whose atoms have hopped to other sites could be lower.", "largest_move_as_the_opening_relaxed_A": 2.64, "rebuilt": "Its lowest form that was found, which is used here, has moved one Se from a height of -1.7 to 0.9 Å."}, "free_atom_moment_muB": {"r²SCAN+rVV10": 0.0, "HSE06+rVV10": 0.0, "rev-vdW-DF2": 0.0, "RPBE": 0.0}, "outcome": "From below the atom can stop at a height of -1.4 Å, but a way that never rises more than 0.1 eV above that leads on to a minimum that is 0.58 eV lower, in r²SCAN+rVV10 on the coarser k-mesh. So that minimum is taken as the landing. A negative barrier means that those single points put the top's structure under the landing's, so that they show no barrier at that structure. In r²SCAN+rVV10 the opening holds the atom 2.7 eV more tightly than the perfect sheet does, so getting away costs more than passing.", "energies": {"barrier_from_above_eV": {"r²SCAN+rVV10": 0.03, "HSE06+rVV10": 0.02, "rev-vdW-DF2": 0.02, "RPBE": -0.02}, "barrier_from_below_eV": {"r²SCAN+rVV10": 0.15, "HSE06+rVV10": 0.13, "rev-vdW-DF2": 0.15, "RPBE": 0.14}, "binding_energy_eV": {"r²SCAN+rVV10": 4.96, "HSE06+rVV10": 4.46, "rev-vdW-DF2": 4.65, "RPBE": 3.82}, "top_over_the_free_atom_eV": {"r²SCAN+rVV10": -4.81, "HSE06+rVV10": -4.33, "rev-vdW-DF2": -4.5, "RPBE": -3.67}, "deepest_minimum_over_the_solid_metal_eV": {"r²SCAN+rVV10": -0.52}, "top_over_the_solid_metal_eV": {"r²SCAN+rVV10": -0.37}, "deepest_minimum_over_an_adatom_on_the_perfect_sheet_eV": {"r²SCAN+rVV10": -2.7, "HSE06+rVV10": -2.58, "rev-vdW-DF2": -2.69, "RPBE": -2.65}, "top_over_an_adatom_on_the_perfect_sheet_eV": {"r²SCAN+rVV10": -2.56, "HSE06+rVV10": -2.45, "rev-vdW-DF2": -2.54, "RPBE": -2.51}}, "agreement": {"barrier_from_above": "The 4 functionals span 0.05 eV, and differ in sign.", "binding_energy": "The 4 functionals span 1.14 eV (23% of r²SCAN+rVV10's value), and agree on the sign.", "top_over_the_free_atom": "The 4 functionals span 1.14 eV (24% of r²SCAN+rVV10's value), and agree on the sign."}, "landing_from_above": {"height_A": 0.04, "nearest_neighbours_A": {"Se": [2.44, 2.45, 2.51], "W": [2.87, 2.93]}, "guest_hirshfeld_moment_muB": 0.0, "guest_bader_charge_e": -0.07, "largest_move_of_a_sheet_atom_A": 0.56, "cell_moment_muB": {"r²SCAN+rVV10": 0.0, "HSE06+rVV10": 0.0, "rev-vdW-DF2": 0.0, "RPBE": 0.0}, "highest_filled_and_lowest_empty_level_from_the_upper_vacuum_eV": {"r²SCAN+rVV10": [-5.18, -4.71], "HSE06+rVV10": [-5.44, -4.6]}}, "landing_from_below": {"height_A": -0.45, "nearest_neighbours_A": {"Se": [2.43, 2.47, 2.47], "W": [2.95, 2.95]}, "guest_hirshfeld_moment_muB": 0.0, "guest_bader_charge_e": -0.1, "largest_move_of_a_sheet_atom_A": 0.82, "cell_moment_muB": {"r²SCAN+rVV10": 0.0, "HSE06+rVV10": 0.0, "rev-vdW-DF2": 0.0, "RPBE": 0.0}, "highest_filled_and_lowest_empty_level_from_the_upper_vacuum_eV": {"r²SCAN+rVV10": [-5.22, -4.83], "HSE06+rVV10": [-5.51, -4.72]}}, "top_of_the_path": {"height_A": -0.13, "nearest_neighbours_A": {"Se": [2.44, 2.44, 2.47], "W": [3.1, 3.14]}, "guest_hirshfeld_moment_muB": 0.0, "guest_bader_charge_e": -0.07, "largest_move_of_a_sheet_atom_A": 0.66, "cell_moment_muB": {"r²SCAN+rVV10": 0.0, "HSE06+rVV10": 0.0, "rev-vdW-DF2": 0.0, "RPBE": 0.0}, "highest_filled_and_lowest_empty_level_from_the_upper_vacuum_eV": {"r²SCAN+rVV10": [-5.19, -4.84], "HSE06+rVV10": [-5.5, -4.74]}, "energy_of_bending_the_sheet_alone_eV": 0.88}, "path": {"about": "From above to below, in r²SCAN+rVV10, without the finer mesh. Energies count from the landing from above, and the images' include the smearing's entropy.", "steps": [{"minimum_eV": 0.0, "height_A": 0.04, "nearest_neighbours_A": {"Se": [2.44, 2.45, 2.51], "W": [2.87, 2.93]}}, {"hop": "climbed", "top_eV": 0.02, "images_height_A": [0.04, -0.13, -0.24, -0.38, -0.45], "images_eV": [0.0, 0.02, -0.01, -0.1, -0.13], "images_cell_moment_muB": [0.0, 0.0, 0.0, 0.0, 0.0]}, {"minimum_eV": -0.13, "height_A": -0.45, "nearest_neighbours_A": {"Se": [2.43, 2.47, 2.47], "W": [2.95, 2.95]}}], "crosses_this_far_from_the_axis_A": 0.5}, "structures": {"about": "Cartesian positions in Å, from r²SCAN+rVV10, of the guest and of 24 of the sheet's atoms about its way.", "cell": [[14.846, 8.572, 0.0], [-14.846, 8.572, 0.0], [0.0, 0.0, 17.0]], "empty": ["W 3.30 0.01 -0.01", "Se -3.05 1.76 1.53", "Se -3.29 1.90 -1.81", "Se 1.18 -0.68 0.91", "W -1.62 2.91 -0.21", "Se 0.07 1.68 -1.38", "Se -1.61 4.69 1.58", "Se -1.66 4.81 -1.79", "W 1.68 2.93 -0.11", "Se 3.20 1.92 1.63", "Se 3.30 1.84 -1.72", "Se 1.62 4.75 1.62", "Se 1.69 4.78 -1.76", "W -1.69 -2.92 -0.11", "Se -0.06 -3.73 1.63", "Se 0.05 -3.77 -1.72", "W 1.64 -2.86 -0.01", "Se 3.24 -3.79 1.67", "Se -3.30 -3.78 1.62", "Se -3.30 -3.86 -1.76", "Se -4.87 -0.95 1.58", "Se -5.00 -0.96 -1.79", "W -3.34 -0.05 -0.21", "Se -1.42 -0.90 -1.38"], "landing_from_above": ["Pd -0.48 0.21 0.00", "W 3.27 -0.11 0.08", "Se -2.97 1.72 1.45", "Se -3.27 1.89 -1.81", "Se 1.33 -0.76 1.44", "W -1.52 2.94 -0.24", "Se 0.06 1.83 -1.76", "Se -1.57 4.68 1.57", "Se -1.66 4.83 -1.83", "W 1.54 2.92 -0.15", "Se 3.13 1.92 1.60", "Se 3.25 1.76 -1.65", "Se 1.58 4.73 1.60", "Se 1.69 4.79 -1.78", "W -1.75 -2.79 -0.16", "Se -0.10 -3.67 1.59", "Se 0.10 -3.69 -1.65", "W 1.73 -2.77 0.07", "Se 3.26 -3.80 1.73", "Se -3.30 -3.73 1.59", "Se -3.30 -3.86 -1.78", "Se -4.84 -0.98 1.56", "Se -5.03 -0.98 -1.83", "W -3.31 -0.16 -0.25", "Se -1.60 -0.99 -1.81"], "landing_from_below": ["Pd 0.31 -0.19 -0.37", "W 3.23 -0.10 0.08", "Se -2.98 1.72 1.45", "Se -3.24 1.87 -1.77", "Se 1.48 -0.85 1.65", "W -1.49 2.94 -0.23", "Se 0.06 1.81 -1.81", "Se -1.56 4.68 1.57", "Se -1.65 4.82 -1.82", "W 1.51 2.93 -0.17", "Se 3.11 1.94 1.59", "Se 3.23 1.79 -1.65", "Se 1.57 4.72 1.60", "Se 1.68 4.79 -1.79", "W -1.79 -2.77 -0.17", "Se -0.12 -3.67 1.59", "Se 0.07 -3.69 -1.65", "W 1.70 -2.75 0.08", "Se 3.26 -3.80 1.73", "Se -3.31 -3.72 1.60", "Se -3.31 -3.85 -1.79", "Se -4.83 -0.99 1.57", "Se -5.00 -0.98 -1.83", "W -3.29 -0.18 -0.23", "Se -1.54 -0.96 -1.81"], "top_of_the_path": ["Pd -0.21 0.08 -0.16", "W 3.24 -0.12 0.09", "Se -2.96 1.71 1.43", "Se -3.25 1.88 -1.79", "Se 1.37 -0.79 1.54", "W -1.49 2.95 -0.24", "Se 0.06 1.85 -1.82", "Se -1.56 4.68 1.57", "Se -1.66 4.83 -1.83", "W 1.52 2.92 -0.16", "Se 3.11 1.93 1.59", "Se 3.23 1.76 -1.64", "Se 1.57 4.72 1.59", "Se 1.69 4.79 -1.79", "W -1.77 -2.77 -0.17", "Se -0.11 -3.66 1.59", "Se 0.10 -3.68 -1.65", "W 1.72 -2.75 0.08", "Se 3.26 -3.80 1.73", "Se -3.30 -3.72 1.59", "Se -3.30 -3.86 -1.79", "Se -4.83 -0.99 1.57", "Se -5.02 -0.98 -1.83", "W -3.29 -0.19 -0.25", "Se -1.60 -0.99 -1.85"]}, "run_times": ["relaxation with r²SCAN+rVV10 in our DFT code (3 atoms): 8 s on 8 vCPUs (AMD EPYC).", "starting structures, relaxed by the learned potential PET-MAD-S 1.6 (77 atoms): 71 s on 4 vCPUs (AMD EPYC).", "r²SCAN+rVV10 relaxations in our DFT code, with searches for lower electronic states, 33 runs (77 to 78 atoms): 154 to 700 s each on 16 vCPUs (AMD EPYC, Intel Xeon).", "a search for resting places and paths, by the learned potential PET-MAD-S 1.6 (78 atoms): 183 s on 8 vCPUs (Intel Xeon).", "r²SCAN+rVV10 climbing elastic band in our DFT code, with a search for lower electronic states at its top, 2 runs (78 atoms): 1,036 to 1,779 s each on 16 vCPUs (AMD EPYC).", "single points in our DFT code, with searches for lower electronic states, by r²SCAN+rVV10, rev-vdW-DF2, RPBE, 5 runs (1 to 78 atoms): 143 to 1,792 s each on 16 vCPUs (AMD EPYC).", "HSE06+rVV10 single point in our DFT code, started from r²SCAN+rVV10's, with searches for lower electronic states, 4 runs (1 to 78 atoms): 25 to 131 s each on one H200.", "HSE06+rVV10 single point in our DFT code, started from r²SCAN+rVV10's, with searches for lower electronic states (78 atoms): 169 s on one H100.", "single points in our DFT code, with searches for lower electronic states, by r²SCAN+rVV10 (77 atoms): 418 s on 16 vCPUs (Intel Xeon).", "r²SCAN+rVV10 relaxation of the solid metal in our DFT code (1 atoms): 8 s on 8 vCPUs (AMD EPYC)."]}